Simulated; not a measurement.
{"formula": "Co3Ir", "space_group": "I4/mmm", "property": "electric field gradients and quadrupole couplings", "method": {"name": "r²SCAN", "program": "dft", "known_error": "These runs use the DFT code's usual PAW data, as the ground state did."}, "notes": ["The gradients are for atoms at rest. Vzz is the tensor's principal value of largest size. A coupling is the size of eQVzz/h, for the isotope's tabulated quadrupole moment Q (Stone, IAEA, INDC(NDS)-0833, 2021). A site's number counts its element's sites in the structure's order.", "Spin–orbit coupling is left out, which can move the gradients at and beside Ir. In our tests it moved some heavy elements' by next to nothing, and Bi's in Bi₂Se₃ by over half.", "The gradients are those of the magnetic state, whose order, uneven filling of the orbitals or slight distortion can give a site a gradient or an asymmetry that the structure's symmetry forbids. Where it makes a site's atoms differ, the largest is given. An NQR line leaves out the hyperfine field of that order, which would split it.", "The remaining notes are on the crystal's structure and ground state.", "r²SCAN puts the magnetic metals Cr, Fe and Co too low in energy beside many of their compounds, so one that has been made can seem unstable, most of all where that element is among its competing phases.", "The magnetic orders were compared without spin–orbit coupling, which is strong on Ir, and can change which is lowest.", "r²SCAN can give a metal moments that are too large, or that the real one lacks, and can choose the wrong order."], "caution": "Some of these results are doubtful; see the notes after them.", "structure": {"cell": {"a": 3.649, "c": 7.231}, "sites": [["Co", "2a", 0, 0, 0], ["Co", "4d", 0, 0.5, 0.25], ["Ir", "2b", 0, 0, 0.5]], "relaxed_in": "r²SCAN", "starting_structure": "a calculated one from the Alexandria database"}, "values": {"sites": {"Co1": {"Vzz_1e21_V_per_m2": -0.57, "asymmetry": 0.0, "isotope": "59Co", "quadrupole_coupling_size_MHz": 5.82, "highest_NQR_line_MHz": 1.25}, "Co2": {"Vzz_1e21_V_per_m2": 0.2, "asymmetry": 0.0, "isotope": "59Co", "quadrupole_coupling_size_MHz": 1.99, "highest_NQR_line_MHz": 0.426}, "Ir": {"Vzz_1e21_V_per_m2": 2.27, "asymmetry": 0.0, "Vzz_axis": "along c", "isotope": "191Ir", "quadrupole_coupling_size_MHz": 44.7, "highest_NQR_line_MHz": 22.4}}}, "ground_state": {"method": "r²SCAN", "program": "dft", "energy_above_hull_meV_per_atom": 27, "magnetic_order": "ferromagnetic"}, "notes_on_the_results": {"notes": ["By Löwdin's projections in the DFT code, Ir's d orbitals hold 8.17 electrons, and dxy + dx²−y² − (dxz + dyz)/2 − dz² is 0.00, with z along the axis of Vzz. These counts move charge from anions to cations, so they compare only between sites with like neighbours, and to about 0.03 electron. A positive imbalance makes Vzz more positive, but uneven p orbitals, which aren't counted, often outweigh it.", "The gradient at Ir is less sure than the known error says.", "At Co1 and Co2, a coarser mesh of k-points may change the gradient by up to a quarter, or by 0.04 × 10²¹ V/m² where it is small.", "The remaining notes are on the crystal's structure and ground state.", "Another structure of this formula, one built by analogy with a form of Mn₃Ir, in space group P6_3/mmc, lies 11 meV per atom below the crystal."]}, "run_times": {"this_property": ["r²SCAN single point with electric field gradients (4 atoms, 21,296 k-points, spin-polarised): 2.1 min on 16 vCPUs (Intel Xeon).", "r²SCAN single point with electric field gradients on a coarser k-mesh as a check (4 atoms, 8,192 k-points, spin-polarised): 1.8 min on 4 vCPUs (Intel Xeon).", "r²SCAN single point (4 atoms, 4,500 k-points, spin-polarised): 2.0 min on 4 vCPUs (Intel Xeon).", "Together these used 49 vCPU-minutes."]}}